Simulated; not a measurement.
{"material": "amorphous SiO₂/largely crystalline HfO₂ with an oxide layer of 50% Al and 50% Ce, at 10.9×10¹⁴ cations/cm²", "family": "thinner and thicker dipole layers between amorphous silica and largely crystalline hafnia", "design": {"dopant": "Al", "codopant": "Ce", "share": 50, "cations": 12}, "added_cations_1e14_per_cm2": {"Al": 5.44, "Ce": 5.44}, "method": "Learned potentials made this structure. NEP89 quenched the two films, and PET-MAD relaxed them, and then, with every mass set to 25 u, melted the middle of the stack at 5000 K, held it at 3200 K for 4.5 ps, cooled it to 1400 K in 9 ps and then to 100 K, and relaxed it. r²SCAN at 500 eV (PAW, Γ point, dipole correction) then relaxed it for up to 12 steps, towards 0.12 eV/Å. Atoms tagged 0 stayed where the potentials put them, and those tagged 2 moved as one body. The undoped stacks' and crystalline oxides' values were calculated beforehand in the DFT code, with the same PAW files. A threshold shift is the vacuum step of a blank, which is the same stack with a layer of HfO₂, less this stack's. The blank's layer has as many cations as this one. What HSE06 adds to the blank is taken from a blank with eight. No cell was tested for whether bonds still join the silica to the hafnia.", "check_against_measurements": "At this dose the method failed its check. With La, Al and Y, mean shifts from the blank were 0.37 V off, where predicting no shift gives 0.29, though the three came out in the measured order. From the stack with no layer, which wasn't the check's zero, they were 0.20 V off. The measured values were interpolated or scaled from other doses, and the other elements and quantities are unchecked at this one. Measured with Al alone, in other stacks: +40 mV for each 10¹⁴/cm² (Suarez-Segovia et al., IEEE Electron Device Letters), and +0.12 V for 0.56 nm of its oxide (Zheng et al., IEEE Transactions on Electron Devices, 2022). No measured shift was compared for Ce.", "limits": "There is no silicon channel, gate metal or fixed charge, and the layer was put at the interface by hand. The potentials have no explicit long-range electrostatics. PET-MAD's energies favour large dipoles more than r²SCAN's do, so it probably exaggerates differences between layers. The slab's free faces can set its gap. The melt's height is fixed by an assumed volume for each oxide, which the added thickness mostly repeats.", "note": "This is one small glass. Its step scatters from glass to glass by 0.6 to 1.2 V, depending on the layer, so only the mean of many is a prediction. A state's shares are as the DFT code divides it among the atoms, and another division would give other shares.", "zero_of_the_shifts": "The blank only adds HfO₂ to HfO₂, which should shift nothing, yet its vacuum step lies 0.41 ± 0.05 V from that of the stack with no layer, for an unknown cause. So the zero of these shifts is unsure by about that much, and those from the blank were mostly more negative than the measured ones.", "threshold_shift_of_all_cells_V": {"mean": -0.475, "standard_error": 0.065, "cells": 122, "mean_from_the_stack_with_no_layer": -0.058}, "r2SCAN": {"vacuum_step_hafnia_less_silica_eV": -0.955, "slab_gap_eV": 0.28, "highest_filled_state_shares": {"O": 0.94, "Si": 0.0, "Hf": 0.04, "Ce": 0.01, "Al": 0.01}, "lowest_empty_state_shares": {"O": 0.04, "Si": 0.0, "Hf": 0.0, "Ce": 0.96, "Al": 0.0}, "threshold_shift_V": -0.873, "largest_force_left_eV_per_angstrom": 0.195, "dopants": {"Al": {"effective_coordination_number": 4.03, "oxygen_bond_angstrom": 1.778, "share_of_its_oxygens_on_Si": 0.61, "share_of_its_oxygens_on_Hf": 0.43}, "Ce": {"effective_coordination_number": 5.1, "oxygen_bond_angstrom": 2.238, "share_of_its_oxygens_on_Si": 0.43, "share_of_its_oxygens_on_Hf": 0.57}}, "Si_O_Si_bridges": 35, "oxygens_on_one_Si": 26, "O_O_bonds": 0}, "structure_from_the_learned_potentials": {"cell_angstrom": [10.5, 10.5, 30.0], "elements": "O Si O O O O Si O O O Si O O O Si O O Si O Si O Si O O O Si O Si Si O Si Si O O O O Si O O O O O Si O O O O O Si Si Si Si O O O O O O O O Si O O Si Si Si O O Si O Si O O Hf O Hf Hf Hf Hf O Hf O Hf Hf O O Hf O Hf O Hf O Hf O O Hf O O O Hf O Hf O O O O O O O O O O Hf O O O O O O O O O O O Hf Hf Hf O Hf O O Hf O O O O Hf O Hf O Hf O O O Ce Al O O Ce Ce O Ce Al O O O O Al O O O O O O O Al O O O O O Al O Ce Ce Al O", "tags": "010100001001101001000101011101000010001111011110110101011011111010010011112211221221121212112222111112212221122121222111122212211112121112222121111111111111111111111111111111111", "positions_angstrom": [[2.121, 7.28, 5.103], [6.853, 9.046, 9.664], [10.264, 1.556, 7.838], [5.367, 6.059, 14.8], [2.691, 8.242, 7.592], [8.355, 8.876, 6.657], [4.831, 10.38, 5.986], [0.05, 10.174, 5.877], [3.353, 9.587, 12.051], [6.27, 8.581, 8.225], [0.687, 0.964, 6.614], [3.647, 7.388, 10.577], [1.648, 2.608, 9.539], [10.127, 7.461, 5.474], [2.199, 6.754, 10.979], [0.096, 8.623, 7.89], [5.405, 4.219, 6.253], [5.812, 4.834, 9.838], [1.073, 3.748, 7.443], [0.381, 2.865, 8.597], [3.674, 9.359, 5.408], [9.33, 7.406, 15.919], [3.021, 3.514, 5.58], [7.088, 3.917, 9.638], [0.8, 4.905, 5.119], [0.852, 5.967, 19.851], [4.008, 1.334, 17.741], [3.459, 4.165, 11.579], [0.868, 6.426, 5.686], [4.581, 4.003, 10.428], [1.425, 3.586, 5.867], [3.498, 0.993, 8.209], [4.831, 1.484, 5.512], [4.603, 10.494, 7.579], [7.674, 10.45, 9.716], [6.742, 6.724, 6.496], [9.913, 8.779, 6.427], [4.023, 2.496, 7.811], [3.333, 0.791, 9.802], [2.88, 2.644, 11.809], [2.619, 8.951, 14.673], [9.986, 6.017, 15.594], [6.857, 8.356, 6.739], [6.271, 6.01, 10.98], [4.184, 4.913, 12.805], [9.697, 3.191, 9.613], [7.711, 7.425, 12.59], [1.055, 6.288, 7.305], [4.41, 8.457, 11.566], [8.189, 8.782, 13.365], [1.317, 7.613, 8.195], [5.055, 1.726, 16.569], [0.813, 2.128, 5.464], [2.053, 5.104, 14.988], [2.126, 0.716, 7.357], [8.939, 5.626, 10.954], [1.009, 0.745, 11.259], [6.137, 9.443, 5.743], [7.204, 4.819, 13.127], [1.246, 7.264, 9.761], [7.806, 6.716, 11.133], [10.308, 8.388, 16.76], [8.412, 2.821, 11.988], [5.452, 5.758, 6.866], [8.313, 3.69, 13.472], [3.242, 7.932, 6.075], [4.287, 6.706, 6.259], [5.67, 9.09, 10.762], [4.372, 2.923, 6.268], [5.309, 5.519, 8.473], [2.243, 1.651, 10.685], [9.069, 9.741, 12.344], [1.193, 0.061, 17.614], [5.91, 6.586, 16.634], [2.543, 3.456, 22.876], [4.294, 4.871, 23.362], [4.316, 5.799, 19.549], [9.661, 3.211, 20.76], [4.293, 10.118, 23.375], [6.048, 5.983, 23.082], [6.111, 8.539, 20.599], [9.542, 3.453, 22.88], [0.793, 4.868, 23.362], [2.778, 8.648, 20.738], [0.717, 2.756, 19.137], [2.543, 0.731, 23.079], [9.323, 8.681, 20.74], [4.292, 8.744, 24.847], [0.467, 0.707, 19.475], [7.79, 3.495, 24.835], [4.48, 0.692, 19.605], [5.974, 7.073, 18.807], [9.544, 2.202, 24.464], [2.543, 8.705, 22.892], [4.29, 3.499, 24.833], [0.794, 10.116, 23.375], [6.116, 9.879, 19.084], [2.903, 4.29, 19.052], [8.976, 1.522, 20.088], [2.268, 5.167, 17.125], [9.067, 4.052, 18.863], [7.795, 4.868, 23.365], [0.793, 6.303, 24.893], [6.335, 1.746, 19.759], [4.294, 1.06, 24.892], [6.041, 3.458, 22.878], [6.041, 8.706, 22.892], [0.804, 4.748, 21.007], [7.855, 4.323, 21.207], [0.794, 1.058, 24.894], [0.796, 3.497, 24.833], [7.715, 9.8, 21.308], [2.544, 7.45, 24.471], [4.298, 4.679, 21.282], [7.799, 6.302, 24.896], [9.543, 0.725, 23.084], [6.046, 0.731, 23.082], [2.231, 6.812, 20.01], [0.703, 2.025, 21.413], [6.6, 1.965, 17.198], [0.794, 9.561, 20.979], [9.545, 5.981, 23.078], [9.542, 8.702, 22.891], [4.294, 6.304, 24.891], [5.941, 3.355, 20.844], [7.792, 10.116, 23.377], [6.044, 2.206, 24.463], [7.092, 4.9, 16.95], [2.377, 2.976, 20.646], [5.966, 4.614, 19.354], [4.999, 0.406, 15.64], [2.544, 2.207, 24.461], [4.381, 9.897, 21.264], [2.542, 5.983, 23.077], [5.156, 8.444, 16.241], [4.436, 7.401, 20.89], [7.691, 0.713, 18.592], [7.794, 1.057, 24.897], [9.545, 7.449, 24.471], [0.794, 8.744, 24.847], [6.045, 7.452, 24.473], [4.231, 5.688, 17.451], [7.789, 8.743, 24.849], [7.717, 7.342, 20.682], [9.132, 0.86, 10.928], [5.747, 5.816, 13.047], [3.403, 9.252, 18.929], [7.874, 7.318, 16.627], [3.015, 9.375, 16.806], [1.384, 9.632, 12.98], [7.704, 10.159, 16.704], [9.905, 10.395, 16.246], [10.203, 3.211, 17.78], [9.335, 9.79, 19.063], [2.253, 5.132, 11.04], [0.67, 3.693, 16.441], [1.754, 7.317, 12.451], [8.528, 3.996, 10.587], [10.064, 6.887, 20.119], [9.87, 4.083, 13.66], [7.819, 2.92, 14.803], [6.959, 9.494, 14.063], [9.397, 1.638, 17.533], [9.266, 8.345, 14.517], [4.986, 3.141, 15.814], [6.745, 3.429, 16.088], [0.518, 0.289, 14.393], [0.714, 5.549, 18.308], [7.941, 7.885, 10.037], [4.891, 7.512, 12.817], [4.242, 2.201, 20.973], [6.3, 9.715, 15.664], [2.476, 7.175, 16.56], [7.851, 5.78, 19.046], [3.204, 6.82, 14.378], [0.306, 4.636, 14.98], [2.448, 1.005, 19.904]]}, "structure_after_r2SCAN": {"cell_angstrom": [10.5, 10.5, 30.0], "elements": "O Si O O O O Si O O O Si O O O Si O O Si O Si O Si O O O Si O Si Si O Si Si O O O O Si O O O O O Si O O O O O Si Si Si Si O O O O O O O O Si O O Si Si Si O O Si O Si O O Hf O Hf Hf Hf Hf O Hf O Hf Hf O O Hf O Hf O Hf O Hf O O Hf O O O Hf O Hf O O O O O O O O O O Hf O O O O O O O O O O O Hf Hf Hf O Hf O O Hf O O O O Hf O Hf O Hf O O O Ce Al O O Ce Ce O Ce Al O O O O Al O O O O O O O Al O O O O O Al O Ce Ce Al O", "tags": "010100001001101001000101011101000010001111011110110101011011111010010011112211221221121212112222111112212221122121222111122212211112121112222121111111111111111111111111111111111", "positions_angstrom": [[2.121, 7.28, 5.103], [6.902, 8.942, 9.67], [10.264, 1.556, 7.838], [5.277, 5.766, 14.837], [2.691, 8.242, 7.592], [8.355, 8.876, 6.657], [4.831, 10.38, 5.986], [0.05, 10.174, 5.877], [3.512, 9.476, 12.178], [6.27, 8.581, 8.225], [0.687, 0.964, 6.614], [3.723, 7.32, 10.643], [1.649, 2.597, 9.533], [10.127, 7.461, 5.474], [2.247, 6.724, 10.976], [0.096, 8.623, 7.89], [5.405, 4.219, 6.253], [5.82, 4.779, 9.804], [1.073, 3.748, 7.443], [0.381, 2.865, 8.597], [3.674, 9.359, 5.408], [9.288, 7.067, 15.626], [3.021, 3.514, 5.58], [7.078, 3.84, 9.563], [0.8, 4.905, 5.119], [1.092, 5.598, 19.859], [4.362, 0.883, 17.728], [3.468, 4.114, 11.525], [0.868, 6.426, 5.686], [4.584, 3.939, 10.375], [1.425, 3.586, 5.867], [3.498, 0.993, 8.209], [4.831, 1.484, 5.512], [4.603, 10.494, 7.579], [7.769, 10.341, 9.784], [6.742, 6.724, 6.496], [9.913, 8.779, 6.427], [4.023, 2.496, 7.811], [3.327, 0.768, 9.801], [2.876, 2.607, 11.798], [2.577, 8.785, 14.8], [9.81, 5.603, 15.436], [6.857, 8.356, 6.739], [6.325, 5.901, 10.972], [4.203, 4.816, 12.762], [9.699, 3.077, 9.657], [7.881, 7.364, 12.497], [1.055, 6.288, 7.305], [4.534, 8.332, 11.655], [8.491, 8.644, 13.281], [1.317, 7.613, 8.195], [5.429, 1.342, 16.583], [0.813, 2.128, 5.464], [2.058, 4.848, 14.941], [2.126, 0.716, 7.357], [8.976, 5.501, 10.893], [1.021, 0.708, 11.254], [6.137, 9.443, 5.743], [7.283, 4.715, 13.14], [1.304, 7.283, 9.769], [7.86, 6.61, 11.073], [10.1, 7.832, 16.788], [8.353, 2.681, 11.93], [5.452, 5.758, 6.866], [8.368, 3.542, 13.445], [3.242, 7.932, 6.075], [4.287, 6.706, 6.259], [5.773, 8.973, 10.816], [4.372, 2.923, 6.268], [5.309, 5.519, 8.473], [2.241, 1.633, 10.67], [9.323, 9.621, 12.226], [1.458, -0.42, 17.629], [6.004, 6.26, 16.626], [2.807, 3.074, 22.901], [4.557, 4.489, 23.387], [4.527, 5.409, 19.569], [9.921, 2.841, 20.788], [4.557, 9.736, 23.401], [6.311, 5.601, 23.107], [6.366, 8.167, 20.642], [9.806, 3.071, 22.905], [1.057, 4.486, 23.387], [3.032, 8.263, 20.768], [0.965, 2.388, 19.136], [2.806, 0.349, 23.105], [9.595, 8.299, 20.785], [4.556, 8.362, 24.872], [0.728, 0.342, 19.517], [8.053, 3.113, 24.86], [4.744, 0.319, 19.661], [6.262, 6.715, 18.769], [9.808, 1.82, 24.489], [2.806, 8.322, 22.917], [4.553, 3.117, 24.858], [1.058, 9.734, 23.401], [6.372, 9.507, 19.138], [3.114, 3.925, 19.082], [9.244, 1.146, 20.141], [2.438, 4.838, 17.077], [9.301, 3.665, 18.877], [8.059, 4.486, 23.391], [1.056, 5.92, 24.918], [6.592, 1.39, 19.784], [4.557, 0.678, 24.918], [6.304, 3.076, 22.903], [6.304, 8.324, 22.918], [1.055, 4.38, 21.01], [8.1, 3.959, 21.212], [1.058, 0.676, 24.919], [1.06, 3.115, 24.858], [7.983, 9.429, 21.316], [2.807, 7.067, 24.496], [4.536, 4.294, 21.297], [8.062, 5.92, 24.921], [9.807, 0.343, 23.11], [6.309, 0.349, 23.107], [2.463, 6.447, 20.04], [0.971, 1.648, 21.408], [6.948, 1.678, 17.23], [1.063, 9.195, 21.01], [9.808, 5.599, 23.103], [9.805, 8.32, 22.916], [4.557, 5.922, 24.916], [6.18, 2.983, 20.874], [8.056, 9.734, 23.403], [6.307, 1.824, 24.488], [7.317, 4.718, 16.94], [2.644, 2.618, 20.667], [6.185, 4.232, 19.355], [5.432, 0.04, 15.643], [2.808, 1.825, 24.487], [4.638, 9.516, 21.29], [2.806, 5.601, 23.102], [5.307, 8.158, 16.302], [4.693, 7.018, 20.886], [7.958, 0.334, 18.669], [8.057, 0.675, 24.922], [9.808, 7.067, 24.496], [1.057, 8.362, 24.872], [6.309, 7.07, 24.498], [4.374, 5.358, 17.501], [8.052, 8.361, 24.874], [7.965, 6.963, 20.73], [9.219, 0.806, 10.932], [5.771, 5.651, 13.098], [3.657, 8.898, 18.971], [7.684, 7.25, 15.818], [3.39, 9.205, 16.846], [1.509, 9.556, 13.05], [7.958, 9.776, 16.831], [10.145, 9.912, 16.339], [10.421, 2.803, 17.798], [9.624, 9.408, 19.107], [2.274, 5.098, 10.996], [0.751, 3.38, 16.409], [1.79, 7.258, 12.449], [8.483, 3.897, 10.554], [10.298, 6.5, 20.148], [9.97, 3.78, 13.538], [7.92, 2.76, 14.772], [7.384, 9.427, 14.086], [9.705, 1.19, 17.603], [9.657, 8.073, 14.302], [5.234, 2.792, 15.911], [6.966, 3.182, 16.162], [0.528, 0.149, 14.418], [0.955, 5.217, 18.301], [7.971, 7.741, 9.93], [5.038, 7.369, 12.882], [4.503, 1.82, 21.018], [6.679, 9.225, 15.697], [2.666, 6.814, 16.485], [8.066, 5.387, 19.147], [3.182, 6.622, 14.384], [0.341, 4.303, 14.946], [2.72, 0.673, 19.863]]}, "run_times": ["melt and quench of 2 cells with the learned potential PET-MAD, 64 runs (177 atoms): 2,208 to 4,843 s each on 4 vCPUs (AMD EPYC, Intel Xeon).", "r²SCAN relaxation, 127 runs (177 atoms): 506 to 12,526 s each on 16 vCPUs (AMD EPYC, Intel Xeon).", "HSE06 single point, 4 runs (177 atoms): 598 to 713 s each on 16 vCPUs (AMD EPYC).", "r²SCAN relaxation, with no result as it passed its time limit: 21,604 s on 16 vCPUs (AMD EPYC)."]}